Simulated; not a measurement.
{"formula": "NaGd(SO4)2·H2O", "space_group": "P3_221", "property": "band gap and magnetic moments under pressure", "method": {"name": "r²SCAN, from cells of slightly less and more volume with the shape and atoms relaxed, at 0 K", "program": "dft", "known_error": "In our tests of r²SCAN on nine mostly stiff crystals without moments, the gap's dE/d ln V was on average 1.0 eV from the measured one and its dE/dP 7 meV per GPa, though a soft crystal's error per GPa can be many times that, and those tests say nothing of a magnet's slopes."}, "notes": ["The remaining notes are on the crystal's structure and ground state.", "The gap in r²SCAN is typically 20 to 30% too narrow, by our tests.", "r²SCAN can choose the wrong magnetic order, or give one to a crystal that really has none."], "caution": "Some of these results are doubtful; see the notes after them.", "structure": {"cell": {"a": 6.894, "c": 12.746}, "sites": [["Na", "3a", 0.4731, 0, "2/3"], ["Gd", "3b", 0.4364, 0, "1/6"], ["H", "6c", 0.0464, 0.9511, 0.459], ["S", "6c", 0.0135, 0.4563, 0.5915], ["O", "3b", 0.0852, 0, "1/6"], ["O", "6c", 0.1253, 0.6203, 0.1506], ["O", "6c", 0.1274, 0.3865, 0.0073], ["O", "6c", 0.1332, 0.6467, 0.6646], ["O", "6c", 0.1703, 0.4125, 0.5309]], "relaxed_in": "r²SCAN", "starting_structure": "a measured one from the Crystallography Open Database"}, "values": {"gap_slope_with_pressure_meV_per_GPa": 89.7, "gap_slope_with_log_volume_eV": -5.45, "least_direct_gap_slope_with_log_volume_eV": -5.59, "log_moment_slope_with_log_volume": 0.0, "hydrostatic_bulk_modulus_GPa": 60.8}, "ground_state": {"method": "r²SCAN", "program": "dft", "energy_above_hull_meV_per_atom": 0, "band_gap_eV": 4.71, "magnetic_order": "ferromagnetic", "kind_of_order_is_decided_in_this_method": false}, "notes_on_the_results": {"notes": ["With 2% less and more volume (steps of 0.02 in ln V), and the shape and atoms relaxed, in the same magnetic order, the pressure changes by +1.29 and −1.14 GPa, which is a bulk modulus of 60.8 GPa. Each 1% of volume changes a by 0.34% and c by 0.33%.", "The r²SCAN gap changes by +110 meV when squeezed and by −108 meV when stretched, so dE/d ln V is −5.45 eV and dE/dP is 89.7 meV per GPa.", "The least direct gap changes by +113 meV when squeezed and by −110 meV when stretched, so its dE/d ln V is −5.59 eV and its dE/dP is 91.9 meV per GPa.", "The integral of the spin density's size, which is 0.47 μB per atom, changes by −0.01% when squeezed and by +0.01% when stretched, so d ln m/d ln V is 0.00. The net moment doesn't change.", "Its elastic constants didn't settle whether the structure is mechanically stable, and these results are for it with its symmetry kept.", "The remaining notes are on the crystal's structure and ground state.", "The magnetic order is undecided, since the lowest states are too close to rank with confidence."]}, "run_times": {"this_property": ["r²SCAN relaxation in a fixed cell, 5 runs (45 atoms, 108 k-points, spin-polarised): from 65 s (2 steps) to 2.8 min (7 steps) on 16 vCPUs (AMD EPYC), summing to 9.0 min.", "r²SCAN single point with band energies, 3 runs (45 atoms, 108 k-points, bands at 43 k-points, spin-polarised): 65 to 75 s each on 16 vCPUs (AMD EPYC), summing to 3.5 min.", "Together these used 3.3 vCPU-hours."]}}